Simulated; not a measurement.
{"formula": "Bi(BF4)3", "space_group": "P6_3/m", "property": "lattice thermal conductivity", "of": {"temperature_K": 600}, "method": {"name": "the phonons' Boltzmann equation with three-phonon, four-phonon and isotope scattering, and wave-like tunnelling between branches, on forces from r²SCAN", "program": "The DFT code, phono3py 4.13 and FourPhonon 1.3, with our own scripts for the force constants", "known_error": "In our tests near 300 K, some in PBEsol, crystals that were too anharmonic for this method or had imaginary modes came out at 0.3 to 4 times the measured value."}, "notes": ["The crystal is taken as perfectly ordered, and any mixing of its elements on one kind of site, as in a solid solution, would usually lower the conductivity, and greatly if their masses differ widely.", "An element's sites are numbered in the order in which the structure lists them.", "Wavevectors q are in the reciprocal axes of the conventional cell.", "The vibrations are calculated without spin–orbit coupling, which can shift them with such heavy atoms.", "The remaining notes are on the crystal's structure and ground state.", "Without spin–orbit coupling, the gap in r²SCAN of a compound of Pb, Bi or Po can be far wider than the real one, as it is in PbTe and Bi₂Te₃.", "With spin–orbit coupling a gap in r²SCAN is usually too narrow, so it needn't be nearer the real one than the gap without."], "caution": "Some of these results are doubtful; see the notes after them.", "values": {"conductivity_W_per_m_K": null}, "structure": {"cell": {"a": 8.947, "c": 5.754}, "sites": [["Bi", "2c", "1/3", "2/3", 0.25], ["B", "6h", 0.3836, 0.0923, 0.25], ["F", "6h", 0.0245, 0.4738, 0.25], ["F", "6h", 0.2123, 0.0115, 0.25], ["F", "12i", 0.2018, 0.7456, 0.5515]], "relaxed_in": "r²SCAN", "starting_structure": "a guess, made by putting other elements into another crystal's structure, and relaxing or resizing it with learned potentials"}, "ground_state": {"method": "r²SCAN", "program": "dft", "energy_above_hull_meV_per_atom": 0, "magnetic_order": "none"}, "notes_on_the_results": {"notes": ["The conductivity isn't settled, since at 600 K the calculated widths of its phonons are on average 40.2% of their frequencies, counting none as over 100%, and we trust this perturbation theory only up to 8%. Without four-phonon scattering, whose calculated rates are unsure once they are so high, the mean width would be 9.5%. The fitted force constants give no imaginary phonon.", "The solution itself came to 0.91 W/(m K), as a mean over directions. That and the figures below may be far off, and count as no values. In our tests, crystals that were too anharmonic mostly came out at 0.4 to 0.9 times their measured conductivities, but CuI at 4 times. The force constants were fitted to the forces in 46 randomly displaced supercells, with Born charges found by perturbation theory with r²SCAN.", "By direction, the solution came to 0.90 W/(m K) in the plane of a and b, and 0.92 along c.", "The heat capacity is 2.93 MJ/(m³ K). In displacements as large as classical thermal motion's, the cubic forces are 21% of the harmonic ones. The strongest bonds set that figure, which says little of a loosely held atom. Over all the modes, most of which carry little heat, the phonons' widths are on average 40.2% of their frequencies, and would be 9.5% without four-phonon scattering. Four-phonon collisions make 64% of the scattering of those that carry the heat.", "Half of the heat is carried by phonons below 52 cm⁻¹, and nine tenths below 1010, in a spectrum that reaches 1327 and whose widest gap runs from 542 to 750. Half is carried by free paths of over 0.22 nm, in modes that hold 1.0% of the heat capacity. Half is carried by phonons that are faster than 1.4 km/s, and half by those that live longer than 0.26 ps. These medians follow whichever modes still carry the heat, so more scattering can raise them.", "By frequency, in steps of 200 cm⁻¹ from zero, the shares of the heat are 73, 3, 6, 1, 6 and 9%, with 2% above 1200. By branch, counted from the lowest at each wavevector, the first 6 carry 17, 13, 19, 2, 0 and 1%, and the other 90 together 48%.", "These are the 8 modes with the largest shares of the heat on this mesh of 175 wavevectors, each with its number of equivalent wavevectors, its frequency, speed and lifetime, and their joint share: branch 3 at q = (1/5, 0, 0), ×6, 24 cm⁻¹, 2.5 km/s, 1.2 ps, 12.9%; branch 1 at q = (1/5, 0, 0), ×6, 12 cm⁻¹, 1.2 km/s, 3.1 ps, 7.3%; branch 2 at q = (1/5, 0, 1/7), ×12, 21 cm⁻¹, 1.7 km/s, 0.84 ps, 6.6%; branch 1 at q = (1/5, 0, 1/7), ×12, 21 cm⁻¹, 1.6 km/s, 0.51 ps, 3.9%; branch 3 at q = (0, 0, 1/7), ×2, 36 cm⁻¹, 4.2 km/s, 0.30 ps, 3.1%; branch 90 at q = (1/5, 0, 1/7), ×12, 1027 cm⁻¹, 6.1 km/s, 0.06 ps, 2.9%; branch 2 at q = (1/5, 0, 0), ×6, 20 cm⁻¹, 2.1 km/s, 0.31 ps, 2.4%; branch 1 at q = (0, 0, 1/7), ×2, 19 cm⁻¹, 2.3 km/s, 0.62 ps, 1.8%. The modes nearest Γ also stand for the longer waves that the mesh misses, so their shares, and those of the lowest frequencies, depend on the mesh. The four-phonon rates are sampled at random, so the lifetime and share of a mode that is scattered mostly that way can be far off.", "It would be 17% higher without four-phonon scattering, the same with one isotope of each element, and the same by relaxation times. Tunnelling between modes gives 96% of it, or 0.87 W/(m K), which is left out of the shares of the heat above. In grains of 100 nm, whose walls scatter every phonon, it is 0.91 W/(m K), or 100% as much. That includes 0.87 W/(m K) of tunnelling, which was calculated again with the walls' scattering added to the modes' widths. Of the heat in those grains, tunnelling aside, half is carried below 59 cm⁻¹ and nine tenths below 1011, and the lowest three branches carry 48%. With tunnelling, the conductivity within such a grain is 0.90 W/(m K) along a, 0.90 along b and 0.92 along c. Tunnelling isn't calculated again for the mean values without four-phonon scattering and with one isotope of each element, but is held at 0.87 W/(m K).", "By the fitted force constants, the lowest optical mode at Γ is 57 cm⁻¹, with 99% of its kinetic energy on F (80% on F3 and 18% on F2); and the lowest mode of the waves that double the cell, at M, is 20 cm⁻¹, moving the atoms mostly perpendicular to c, with 48% of its kinetic energy on Bi and 46% on F (23% on F3 and 14% on F2). Under 40 cm⁻¹ the fit can be off by tens of cm⁻¹, and can hide a weak instability. A mode can be low because its atoms are heavy, so these shares needn't show which atom is held most loosely.", "At 600 K its phonons are strongly damped. Heat then also shifts their frequencies, which is left out, and can change the value by a third or more. The widths and the four-phonon share may be too high, and the conductivity too low, since the crystal has stiff bonds, with phonons up to 1327 cm⁻¹, and where such bonds swing, as in a molecular ion, this method can overstate four-phonon scattering.", "A separate calculation of its harmonic spectrum, by frozen waves, found no imaginary mode at its own wavevectors."]}, "run_times": {"this_property": ["Drawing of randomly displaced supercells: 2 s on 4 vCPUs (AMD EPYC).", "r²SCAN single point, 50 runs: from 10 s (96 atoms, 4 k-points) to 36 s (160 atoms, 6 k-points) on 16 vCPUs (AMD EPYC), summing to 15 min.", "r²SCAN DFPT permittivity and Born charges with their ground state (32 atoms, 36 k-points, further k-points of its own for the field's response): 17 s on 16 vCPUs (AMD EPYC).", "phono3py and FourPhonon, phonon Boltzmann transport with three-phonon scattering and randomly sampled four-phonon processes, after a fit of force constants to given forces (32 atoms, 175 three-phonon q-points): 3.9 min on 16 vCPUs (AMD EPYC).", "Together these used 5.1 vCPU-hours."]}}